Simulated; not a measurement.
{"formula": "BaAuSn2", "space_group": "Cmcm", "property": "optical response and colour of a metal", "method": {"name": "r²SCAN", "program": "dft", "known_error": "In our tests on 21 metals, its reflectance near 633 nm missed the measured one by 4 percentage points in the median, but by 19 to 28 in copper, TiN and AuAl₂, and in an earlier test by 38 in VN."}, "notes": ["The spectrum is that of independent particles, without local fields or spin–orbit coupling. The free electrons' damping isn't calculated, but taken as 0.1 eV. The transitions between bands are smeared by 0.1 eV, and their lifetimes, which would smooth peaks and dips, are left out.", "A reflectance is a flat surface's at normal incidence, and the colour is that of its mirror reflection in daylight. They and ε are means over polarisations. The film is free-standing and has that mean ε, and the sunlight is AM1.5G. The sphere is far smaller than the wavelength, and a value for a range is a mean over photon energy. The dip is the lowest clear local minimum from 390 to 750 nm, and its place is only rough.", "r²SCAN puts the filled d bands of Au too high, so any transitions from them begin too low, in a true metal by some tenths of an eV.", "The lowest plasmon is taken as the first energy at which ε₁ rises through zero with an ε₂ under 2, or under 5 if that zero is sharp. The strongest peak of energy loss can lie far higher. Over 8 eV ε₁ often grazes zero, so the plasmon can be many eV wide, and another zero could have counted. Its energy hasn't been tested against measurement."], "structure": {"cell": {"a": 4.932, "b": 19.897, "c": 4.797}, "sites": [["Ba", "4c", 0, 0.1085, 0.25], ["Au", "4c", 0, 0.3224, 0.25], ["Sn", "4c", 0, 0.4599, 0.25], ["Sn", "4c", 0, 0.7503, 0.25]], "relaxed_in": "r²SCAN", "starting_structure": "a calculated one from the Alexandria database"}, "values": {"unscreened_plasma_energy_of_free_electrons_eV": 3.97, "least_unscreened_plasma_energy_over_polarisations_eV": 2.29, "polarisation_of_plasmon_and_onset": "along c", "lowest_plasmon_eV": 11.0, "interband_onset_eV": null, "reflectance_percent": {"450 nm": 49, "550 nm": 48, "633 nm": 47, "650 nm": 47}, "permittivity_at_633_nm": {"ε1": 1.8, "ε2": 15}, "dip_in_reflectance": {"wavelength_nm": 620, "reflectance_percent": 47}, "interband_ε2": {"0.5 eV": 44, "0.75 eV": 29, "1 eV": 20, "1.25 eV": 17, "1.5 eV": 18, "2 eV": 15, "3 eV": 13, "5 eV": 5.4}, "colour_CIELAB": {"L*": 75, "a*": -1, "b*": -1, "C*": 1}, "sunlight_absorbed_by_an_opaque_piece_percent": 46, "daylight_through_a_10_nm_film_percent": 29, "width_of_hyperbolic_range_eV": 0.0, "absorption_of_a_small_sphere_in_water_um2_per_um3": {"400 to 700 nm": 17, "700 to 1350 nm": 7.6}, "mean_interband_ε2_from_800_to_2500_nm": 24}, "ground_state": {"method": "r²SCAN", "program": "dft", "energy_above_hull_meV_per_atom": 0, "magnetic_order": "none"}, "notes_on_the_results": {"notes": ["The free electrons' plasma energy is 3.97 eV (4.5 along a, 2.3 along b and 4.7 along c). The plasmon is given for light polarised along c, where the crystal conducts best. That polarisation's ε₁ first rises through zero at 1.91 eV, but with an ε₂ of 15 that is too damped to count as a plasmon. The lowest zero that is sharp, or has little loss, is the plasmon at 11.00 eV.", "For light polarised along c, the ε₂ of the transitions between bands is already over 1 at 0.3 eV, the lowest energy that is looked at, so no onset is given. A clear window, in which it stays under 1 just above the plasmon, is looked for only where the plasmon lies under 5 eV.", "At 633 nm, depending on the polarisation, it reflects 44% along a, 48% along b and 48% along c, a contrast of 5 points by the unrounded values.", "The absorption of a small sphere of it in water has no strong, clear peak between 0.5 and 5 eV, but rises to 89 μm² per μm³ by 5 eV. The sphere's plasmon needs ε₁ near −3.5 and a small ε₂.", "From 2.18 eV to 3.25 eV, ε₁ is negative for one polarisation and positive for another, and that is the widest of several such stretches. But to count as hyperbolic it has to be larger in size than ε₂ in both, and no such range is 0.05 eV wide. Within that stretch it comes nearest at 2.76 eV, where ε is −0.35 + 9.8i along a, 3.1 + 15i along b and −5.4 + 17i along c."]}, "run_times": {"this_property": ["r²SCAN single point with independent-particle optics (8 atoms, 270 k-points, 74 empty bands): 71 min on 4 vCPUs (AMD EPYC)."]}}